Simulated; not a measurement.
{"title": "Selective deposition: binding and first reactions of SiH₂(NEt₂)₂ [bis(diethylamino)silane] on methylated amorphous SiO₂ (a model of SiOCH), with 2.8 Si–CH₃ and 1.4 OH per nm²", "notation": "A star marks what is bound to the surface. NEt₂ is diethylamido.", "series": [{"series": "Selective deposition: SiH₂(NEt₂)₂ [bis(diethylamino)silane] on each surface", "what_changes": "the surface"}, {"series": "Selective deposition: each precursor on methylated amorphous SiO₂ (a model of SiOCH), with 2.8 Si–CH₃ and 1.4 OH per nm²", "what_changes": "the precursor"}], "method": {"slab": "The slab was cut from a glass that the learned potential PET-MAD-S 1.6 quenched from the melt, and that r²SCAN+rVV10 relaxed to zero stress. Its lower part is held, and the cut bonds there are capped with H or OH. That potential chose which silanols to condense, and CH₃ then took the place of four of the six OH that were left. One OH lies in the open, and the other is sheltered, on a Si that also bears a CH₃. r²SCAN+rVV10 relaxed that, and found none of a learned potential's annealed forms lower. For this record DFT relaxed all but the 34 held atoms of the slab's 109 (Si₂₉C₄H₂₀O₅₆), in a periodic cell of 12.05 by 12.04 Å at 91° (1.45 nm²) that is 35 Å high.", "dft": "Plane-wave PAW DFT, with a cutoff of 540 eV (around which the plane waves fade out), the Γ point alone, Gaussian smearing of 0.01 eV and a dipole correction. Each gas is one molecule in a box, at the same cutoff. Structures were converged on r²SCAN+rVV10's own forces, to 0.03 eV/Å unless a doubt says otherwise, by our optimiser, in which a learned potential only chooses the next point. Each energy is then a single point with a search for lower electronic states, magnetic ones included. The values in HSE06-D3(BJ), optB88-vdW, rev-vdW-DF2 and ωB97M-V are such single points on r²SCAN+rVV10's structures, and not those methods' own minima or saddles.", "search_for_poses": "Poses of the whole molecule were proposed by the learned potential PET-MAD-S 1.6.0 and another learned potential, from 240 starts and by brief heating. DFT relaxed 6 of the lowest. The bound state is the lowest that stayed whole, of those and of the reactions' own starts, and a lower one may exist.", "search_for_reactions": "The sorts of reaction were chosen by rule, from the molecule's groups and the face's sites. Each was searched with the potential PET-MAD (PET-MAD-S 1.6, learned from r²SCAN without spin), with D3(BJ) added, from many docked starts at a few sites of each kind and from the lowest poses, by climbing from half-made bonds and by driving them. A second search with a learned potential proposed further paths. DFT followed the likeliest paths of the likeliest sorts, going by their tops and by how firmly their products are held. A product is its own path's, and a lower one may lie at another site. A saddle has a negative curvature in DFT, and was followed down on both sides. No barrier was searched for between the gas, the bound state and a path's own start. A lower path, or another reaction altogether, may exist.", "warnings": "The optimiser's points go through the program's interface for dynamics, which can warn of a trajectory's energy whenever the search jumps to an unrelated structure. A real change of electronic state at a given structure shows against its single point, and is then listed as a doubt.", "states": "All of these are r²SCAN+rVV10's, unless a key names another method. An atom's number is its place in the cell, and a bonded neighbour is any atom within about 1.3 times the sum of the covalent radii, which at a saddle can be a mere contact. Energies count from the surface before the step, with any arriving gas far away. An imaginary wavenumber is from DFT's curvature along a direction that the optimiser's model gave, so its size is a lower limit. A slab's gap and edges are those of the whole thin slab at its k-points, surface states and underside included, so they aren't the material's own. Where a molecule has no bound empty level, its LUMO is a state of its box. The dipole is the whole cell's, and is positive where its positive end is on top. Lists of vibrations hold the other atoms still, and so can give a smaller imaginary one. Positions are those of the molecule and the atoms that hold it, with the vacuum along +z."}, "known_errors": ["This method's transition states missed our check against measurements: r²SCAN+rVV10 put 18 of 19, mostly of small molecules on silicon and metals, lower against the gas than experiments do, and was off by 0.38 eV on average (76% of their mean size, or 3.7 decades in a rate at 250 °C), and rev-vdW-DF2 by 0.30 eV (59%). A second check judged r²SCAN+rVV10's mean errors by pass marks that we fixed beforehand. Its measurements are mostly of small molecules, and its desorptions mostly of weakly bound ones, near 200 K. The 55 free-energy barriers to desorption from metals were 22% off, mostly too high, which passes, but is no better than guessing one value for all (rev-vdW-DF2 was 30% off, mostly too low, and misses). Without Au and Ag r²SCAN+rVV10's error is 32%, which would miss. The 31 on bare oxides and graphite were 18% off, which passes (rev-vdW-DF2 was 29% off, and misses). The 20 prefactors of desorption were 1.5 decades off, mostly too high, which only just passes, but is no better than guessing one value for all. The 16 free-energy barriers to a first reaction on metals were 26% off, mostly too low, which misses (rev-vdW-DF2 was 26% off, mostly too low, and misses). The 14 free-energy barriers to a layer's decomposition on metals were 51% off, mostly too high, which misses, and is no better than guessing one value for all (rev-vdW-DF2 was 50% off, and misses). The worst was four times too high, in a perfect layer that left its fragments no free site, and 3 more layers gave no value. The 10 chances that a precursor reacts at a collision were 4.2 decades off, too high in 8, which misses, and is no better than guessing one value for all (rev-vdW-DF2 was 4.0 decades off, too high in 8, and misses). About half of those references are our estimates from the dose that saturates a face, whereas the calculation is for its best site. The 12 chances that H₂ or CH₄ reacts at a collision with a metal were 1.6 decades off, too high in 12, which passes (rev-vdW-DF2 was 1.0 decades off, too high in 10, and passes). The 43 full layers' densities were 27% off, which misses. On metals the outcome was right for 42 of 43 molecules that react on heating, and 18 of 27 that leave whole, which misses. Another 5 of its slowest cases hadn't ended. No rate was checked for a precursor of Mo, Ru or Hf, on a native oxide, or for any precursor on a layer.", "In r²SCAN+rVV10, 39 bound states moved by 0.02 eV on average (1% of the binding), and by 0.2 eV at most. The tops of 34 fastest reactions moved by 0.11 eV (11% of the barrier): four were lower by 0.1 to 0.5 eV, and three were higher, the worst by 0.8 and 1.2 eV. Once a slower reaction's top fell by 0.5 eV, which made it the fastest. Both searches share their potentials and their rules for sites, so they can miss the same path.", "Outside the rates, energies are electronic ones, extrapolated to no smearing, with no zero-point, thermal or entropy terms and no spin–orbit coupling. They hold for this slab and coverage, and the slab's size wasn't varied for this case.", "The face is one ideal slab, without steps, defects or impurities other than any that its description names, and it carries one such molecule in each cell.", "These are calculated steps on ideal slabs, and no forecast of whether or where a film grows, even where the methods agree. A rule that we built on such steps called 22 of 50 published cases of selective deposition rightly (44%), where always saying “no selectivity” gets 25.", "The SiOCH slab may not be in its lowest form. "], "doubts": ["This is one patch of 1.5 nm² of one glass, whose sites differ from each other and from other patches'. It has strained small rings, and hollows about 5 Å deep. Its methyls are all on top, where a real low-k film also has them inside, and often pores."], "binding": {"value": {"quantity": "adsorption energy, which is negative where it binds. With its sign turned it's the barrier to desorption, if none lies in the way of adsorption", "eV": {"r²SCAN+rVV10": -1.03, "HSE06-D3(BJ)": -1.09, "optB88-vdW": -1.29, "rev-vdW-DF2": -0.96, "ωB97M-V": -1.06}, "agreement": "The slab's 5 methods with dispersion agree on the sign, and span 0.33 eV, or 32% of r²SCAN+rVV10's value."}, "relaxed_poses_above_the_lowest_in_r²SCAN+rVV10_eV": "0.00, 0.00, 0.01, 0.20, 0.30, 0.31. These are the relaxations' own energies, before any search for a lower magnetic state.", "held_by": "1 hydrogen bond between its N and the face's H", "shortest_distances_Å": {"its N to the face's H": 1.67}, "its_most_stretched_bond": "Si–N, by 3%", "states": {"the surface alone": {"bonded_neighbours_Å": {"H107": "O106 0.96"}, "bader_charges_e": {"H107": 0.61}, "gap_eV": {"r²SCAN+rVV10": 6.29, "HSE06-D3(BJ)": 7.33}, "band_edges_from_the_vacuum_eV": {"r²SCAN+rVV10": {"highest_filled": -7.73, "lowest_empty": -1.43}, "HSE06-D3(BJ)": {"highest_filled": -8.57, "lowest_empty": -1.24}}, "dipole_e_Å": -0.13}, "the free molecule": {"bonded_neighbours_Å": {"Si110": "H111 1.49, H112 1.49, N115 1.71, N130 1.71", "N115": "C116 1.45, C114 1.46, Si110 1.71"}, "bader_charges_e": {"Si110": 3.02, "N115": -1.55}, "homo_lumo_gap_eV": {"r²SCAN+rVV10": 4.79, "HSE06-D3(BJ)": 5.15}}, "the bound molecule": {"bonded_neighbours_Å": {"H107": "O106 1.01", "Si110": "H111 1.48, H112 1.49, N130 1.69, N115 1.76", "N115": "C116 1.47, C114 1.48, Si110 1.76"}, "bader_charges_e": {"H107": 0.64, "Si110": 3.01, "N115": -1.49, "sum over the atoms from the gas": 0.08}, "gap_eV": {"r²SCAN+rVV10": 4.06, "HSE06-D3(BJ)": 4.92}, "dipole_e_Å": 0.06}}, "vibrations": {"method": "r²SCAN+rVV10, harmonic, with imaginary wavenumbers written as negative", "moving_atoms": "C8H23N2Si", "zero_point_energy_less_the_reactants_eV": 0.06, "wavenumbers_per_cm": [3114, 3112, 3107, 3104, 3097, 3095, 3093, 3093, 3055, 3054, 3036, 3031, 3026, 3023, 3020, 3020, 3012, 3001, 2969, 2956, 2672, 2217, 2168, 1514, 1508, 1504, 1496, 1493, 1488, 1487, 1484, 1481, 1478, 1473, 1473, 1408, 1402, 1394, 1393, 1391, 1387, 1373, 1370, 1367, 1350, 1322, 1319, 1235, 1214, 1189, 1168, 1152, 1136, 1117, 1101, 1095, 1073, 1065, 1055, 1020, 973, 965, 938, 926, 913, 903, 891, 806, 805, 802, 783, 779, 685, 653, 644, 483, 466, 430, 401, 330, 329, 308, 298, 260, 252, 245, 238, 198, 175, 143, 122, 112, 101, 84, 78, 73, 57, 52, 45, 35, 32, 15]}, "positions_Å": "O106 11.24 1.02 15.82; H107 11.32 0.48 16.67; Si110 12.81 0.64 18.88; H111 12.06 1.88 19.19; H112 13.25 -0.03 20.13; C113 12.42 -2.77 18.39; C114 12.16 -1.61 17.43; N115 11.63 -0.38 18.06; C116 10.38 -0.57 18.81; C117 9.23 -1.06 17.95; H118 13.08 -2.47 19.21; H119 11.50 -3.15 18.83; H120 12.90 -3.59 17.85; H121 13.09 -1.33 16.93; H122 11.48 -1.94 16.65; H123 10.53 -1.25 19.66; H124 10.12 0.41 19.25; H125 9.43 -2.04 17.53; H126 9.03 -0.37 17.13; H127 8.32 -1.14 18.56; C128 14.52 1.83 15.61; C129 14.24 2.16 17.07; N130 14.18 0.99 17.95; C131 15.33 0.09 17.93; C132 16.64 0.77 18.31; H133 13.76 1.14 15.24; H134 15.50 1.38 15.47; H135 14.48 2.74 15.01; H136 15.00 2.86 17.44; H137 13.28 2.67 17.14; H138 15.13 -0.72 18.63; H139 15.45 -0.37 16.95; H140 16.90 1.55 17.59; H141 16.58 1.22 19.30; H142 17.46 0.05 18.30"}, "reactions": [{"sort": "exchange of its NEt₂ with the face's O–H", "equation": "O–H* + SiH₂(NEt₂)₂ → O–SiH₂(NEt₂)* + HNEt₂", "reacting_bonds": {"where_the_path's_search_began": "at an OH bonded to one Si, with that group's own hydrogen", "bonds_to_form": ["H107–N115", "Si110–O106"], "bonds_to_break": ["O106–H107"], "bonds_free_to_break_or_stay": ["Si110–N115"]}, "outcome": "One saddle was found on the path.", "values": [{"quantity": "barrier, from the bound molecule to the highest saddle", "eV": {"r²SCAN+rVV10": 0.44, "HSE06-D3(BJ)": 0.47, "optB88-vdW": 0.41, "rev-vdW-DF2": 0.41, "ωB97M-V": 0.42}, "agreement": "The slab's 5 methods with dispersion span 0.06 eV, or 14% of r²SCAN+rVV10's value."}, {"quantity": "energy of the highest saddle, from the reactants apart", "eV": {"r²SCAN+rVV10": -0.59, "HSE06-D3(BJ)": -0.63, "optB88-vdW": -0.88, "rev-vdW-DF2": -0.55, "ωB97M-V": -0.65}, "agreement": "The slab's 5 methods with dispersion agree on the sign, and span 0.33 eV, or 56% of r²SCAN+rVV10's value."}, {"quantity": "reaction energy with all the products on the surface, from the reactants apart", "eV": {"r²SCAN+rVV10": -1.27, "HSE06-D3(BJ)": -1.32, "optB88-vdW": -1.46, "rev-vdW-DF2": -1.1, "ωB97M-V": -1.35}, "agreement": "The slab's 5 methods with dispersion agree on the sign, and span 0.36 eV, or 28% of r²SCAN+rVV10's value."}, {"quantity": "reaction energy with the by-product in the gas, from the reactants apart", "eV": {"r²SCAN+rVV10": -0.96, "HSE06-D3(BJ)": -1.03, "optB88-vdW": -1.03, "rev-vdW-DF2": -0.87, "ωB97M-V": -1.0}, "agreement": "The slab's 5 methods with dispersion agree on the sign, and span 0.16 eV, or 17% of r²SCAN+rVV10's value."}, {"quantity": "desorption energy of the by-product, which includes the surface's relaxation afterwards, with no barrier searched for", "eV": {"r²SCAN+rVV10": 0.31, "HSE06-D3(BJ)": 0.29, "optB88-vdW": 0.43, "rev-vdW-DF2": 0.23, "ωB97M-V": 0.35}, "agreement": "The slab's 5 methods with dispersion agree on the sign, and span 0.20 eV, or 65% of r²SCAN+rVV10's value."}], "states": [{"state": "the path's start", "is": "a minimum", "energy_eV": -0.8, "lengths_Å": {"H107–N115": 1.63, "Si110–O106": 3.26, "O106–H107": 1.02, "Si110–N115": 1.77}, "bonded_neighbours_Å": {"O106": "H107 1.02, Si71 1.58", "H107": "O106 1.02", "Si110": "H111 1.48, H112 1.49, N130 1.70, N115 1.77", "N115": "C114 1.48, C116 1.48, Si110 1.77"}, "bader_charges_e": {"O106": -1.53, "H107": 0.64, "Si110": 3.01, "N115": -1.48, "sum over the atoms from the gas": 0.1}, "gap_eV": {"r²SCAN+rVV10": 4.28, "HSE06-D3(BJ)": 5.12}, "dipole_e_Å": 0.25}, {"state": "the saddle", "is": "a saddle", "energy_eV": -0.59, "lengths_Å": {"H107–N115": 1.07, "Si110–O106": 2.54, "O106–H107": 1.55, "Si110–N115": 1.87}, "angles_deg": {"O106–H107–N115": 139, "Si110–N115–H107": 95, "H107–O106–Si110": 61, "N115–Si110–O106": 66}, "imaginary_wavenumber_per_cm": 83, "bonded_neighbours_Å": {"O106": "Si71 1.56", "H107": "N115 1.07", "Si110": "H111 1.46, H112 1.49, N130 1.69, N115 1.87", "N115": "H107 1.07, C114 1.48, C116 1.49, Si110 1.87"}, "bader_charges_e": {"O106": -1.59, "H107": 0.53, "Si110": 2.99, "N115": -1.39}, "gap_eV": {"r²SCAN+rVV10": 4.54, "HSE06-D3(BJ)": 5.26}, "dipole_e_Å": 0.52}, {"state": "the path's end", "is": "a minimum", "energy_eV": -1.27, "lengths_Å": {"H107–N115": 1.02, "Si110–O106": 1.75, "O106–H107": 2.27, "Si110–N115": 2.06}, "bonded_neighbours_Å": {"O106": "Si71 1.59, Si110 1.75", "H107": "N115 1.02", "Si110": "H111 1.49, H112 1.52, N130 1.74, N115 2.06, O106 1.75", "N115": "H107 1.02, C114 1.48, C116 1.49, Si110 2.06"}, "bader_charges_e": {"O106": -1.68, "H107": 0.39, "Si110": 3.05, "N115": -1.19}, "gap_eV": {"r²SCAN+rVV10": 3.58, "HSE06-D3(BJ)": 4.43}, "dipole_e_Å": 0.06}, {"state": "the surface after the step", "is": "a minimum", "lengths_Å": {"Si110–O106": 1.65}, "bonded_neighbours_Å": {"O106": "Si71 1.61, Si110 1.65", "Si110": "H112 1.48, H111 1.49, O106 1.65, N130 1.70"}, "bader_charges_e": {"O106": -1.68, "Si110": 3.06}, "gap_eV": {"r²SCAN+rVV10": 4.03, "HSE06-D3(BJ)": 4.88}, "band_edges_from_the_vacuum_eV": {"r²SCAN+rVV10": {"highest_filled": -5.23, "lowest_empty": -1.2}, "HSE06-D3(BJ)": {"highest_filled": -5.89, "lowest_empty": -1.01}}, "dipole_e_Å": 0.02}, {"state": "the leaving gas", "is": "a molecule of C₄H₁₁N", "lengths_Å": {"H107–N115": 1.02}, "bonded_neighbours_Å": {"H107": "N115 1.02", "N115": "H107 1.02, C114 1.45, C116 1.45"}, "bader_charges_e": {"H107": 0.33, "N115": -1.04}, "homo_lumo_gap_eV": {"r²SCAN+rVV10": 5.15, "HSE06-D3(BJ)": 5.58}}], "vibrations_at_its_top": {"method": "r²SCAN+rVV10, harmonic, with imaginary wavenumbers written as negative", "moving_atoms": "C8H23N2OSi", "zero_point_energy_less_the_reactants_eV": 0.1, "wavenumbers_per_cm": [3131, 3121, 3115, 3115, 3108, 3103, 3095, 3091, 3091, 3073, 3068, 3047, 3039, 3038, 3027, 3021, 3015, 3012, 2995, 2989, 2657, 2336, 2155, 1526, 1510, 1501, 1497, 1491, 1488, 1486, 1482, 1482, 1478, 1475, 1472, 1467, 1412, 1401, 1400, 1394, 1387, 1385, 1381, 1378, 1363, 1323, 1320, 1305, 1233, 1205, 1189, 1183, 1146, 1115, 1101, 1093, 1083, 1075, 1069, 1052, 1037, 961, 950, 944, 925, 915, 884, 857, 817, 784, 781, 778, 767, 686, 659, 622, 499, 464, 412, 370, 343, 332, 325, 302, 272, 259, 247, 240, 233, 207, 195, 185, 155, 116, 107, 99, 82, 75, 66, 58, 56, 37, 23, 14, -87]}, "positions_Å": {"the saddle": "Si71 10.34 0.75 14.58; O106 11.17 0.91 15.90; H107 12.49 1.49 16.48; Si110 12.67 -0.57 17.32; H111 12.68 -1.17 15.99; H112 13.83 -1.05 18.12; C113 12.02 2.41 18.85; C114 13.39 2.01 18.33; N115 13.29 1.18 17.10; C116 14.57 1.14 16.33; C117 14.85 2.43 15.57; H118 11.46 2.94 18.08; H119 11.44 1.55 19.16; H120 12.14 3.08 19.71; H121 13.97 2.90 18.09; H122 13.95 1.44 19.08; H123 15.38 0.89 17.01; H124 14.48 0.32 15.61; H125 15.04 3.27 16.24; H126 14.01 2.68 14.92; H127 15.73 2.28 14.95; C128 9.03 0.05 18.14; C129 9.97 -1.10 17.81; N130 11.33 -0.91 18.31; C131 11.52 -1.21 19.73; C132 11.63 -2.70 20.02; H133 9.39 0.96 17.66; H134 8.97 0.22 19.22; H135 8.03 -0.16 17.78; H136 9.58 -2.04 18.22; H137 10.01 -1.23 16.73; H138 12.42 -0.71 20.08; H139 10.69 -0.77 20.29; H140 10.74 -3.24 19.68; H141 12.50 -3.12 19.51; H142 11.74 -2.88 21.09", "the surface after the step": "Si71 10.28 0.72 14.50; O106 11.09 0.89 15.88; Si110 12.47 0.25 16.52; H111 13.25 -0.20 15.33; H112 13.24 1.28 17.25; C128 9.74 -1.64 18.18; C129 10.99 -1.92 17.36; N130 12.06 -0.96 17.63; C131 12.90 -1.28 18.78; C132 13.99 -2.30 18.48; H133 9.31 -0.67 17.91; H134 9.96 -1.63 19.25; H135 8.98 -2.41 18.01; H136 11.35 -2.94 17.55; H137 10.74 -1.91 16.30; H138 13.36 -0.35 19.13; H139 12.26 -1.63 19.59; H140 13.56 -3.22 18.07; H141 14.69 -1.92 17.74; H142 14.54 -2.56 19.38"}}, {"sort": "exchange of its H with the face's O–H", "equation": "O–H* + SiH₂(NEt₂)₂ → O–SiH(NEt₂)₂* + H₂", "reacting_bonds": {"where_the_path's_search_began": "at an OH bonded to one Si, with that group's own hydrogen", "bonds_to_form": ["H107–H111", "Si110–O106"], "bonds_to_break": ["O106–H107", "Si110–H111"]}, "outcome": "One saddle was found on the path.", "values": [{"quantity": "barrier, from the bound molecule to the highest saddle", "eV": {"r²SCAN+rVV10": 1.56, "HSE06-D3(BJ)": 1.59, "optB88-vdW": 1.58, "rev-vdW-DF2": 1.57, "ωB97M-V": 1.64}, "agreement": "The slab's 5 methods with dispersion span 0.08 eV, or 5% of r²SCAN+rVV10's value."}, {"quantity": "energy of the highest saddle, from the reactants apart", "eV": {"r²SCAN+rVV10": 0.53, "HSE06-D3(BJ)": 0.5, "optB88-vdW": 0.28, "rev-vdW-DF2": 0.61, "ωB97M-V": 0.58}, "agreement": "The slab's 5 methods with dispersion agree on the sign, and span 0.33 eV, or 62% of r²SCAN+rVV10's value."}, {"quantity": "reaction energy with all the products on the surface, from the reactants apart", "eV": {"r²SCAN+rVV10": -1.88, "HSE06-D3(BJ)": -1.93, "optB88-vdW": -2.17, "rev-vdW-DF2": -1.77, "ωB97M-V": -1.99}, "agreement": "The slab's 5 methods with dispersion agree on the sign, and span 0.40 eV, or 21% of r²SCAN+rVV10's value."}, {"quantity": "reaction energy with the by-product in the gas, from the reactants apart", "eV": {"r²SCAN+rVV10": -1.82, "HSE06-D3(BJ)": -1.85, "optB88-vdW": -2.07, "rev-vdW-DF2": -1.7, "ωB97M-V": -1.91}, "agreement": "The slab's 5 methods with dispersion agree on the sign, and span 0.37 eV, or 20% of r²SCAN+rVV10's value."}, {"quantity": "desorption energy of the by-product, which includes the surface's relaxation afterwards, with no barrier searched for", "eV": {"r²SCAN+rVV10": 0.06, "HSE06-D3(BJ)": 0.08, "optB88-vdW": 0.1, "rev-vdW-DF2": 0.07, "ωB97M-V": 0.08}, "agreement": "The slab's 5 methods with dispersion agree on the sign, and span 0.04 eV, about a value near zero."}], "states": [{"state": "the saddle", "is": "a saddle", "energy_eV": 0.53, "lengths_Å": {"H107–H111": 0.99, "Si110–O106": 2.05, "O106–H107": 1.22, "Si110–H111": 1.71}, "angles_deg": {"O106–H107–H111": 147, "Si110–H111–H107": 82, "H107–O106–Si110": 63, "H111–Si110–O106": 68}, "imaginary_wavenumber_per_cm": 1040, "bonded_neighbours_Å": {"O106": "H107 1.22, Si71 1.61, Si110 2.05", "H107": "H111 0.99, O106 1.22, Si110 1.85", "Si110": "H112 1.48, H111 1.71, H107 1.85, N130 1.70, N115 1.72, O106 2.05", "H111": "H107 0.99, Si110 1.71"}, "bader_charges_e": {"O106": -1.54, "H107": 0.45, "Si110": 3.07, "H111": -0.55}, "gap_eV": {"r²SCAN+rVV10": 3.66, "HSE06-D3(BJ)": 4.53}, "dipole_e_Å": 0.01}, {"state": "the path's end", "is": "a minimum", "energy_eV": -1.88, "lengths_Å": {"H107–H111": 0.74, "Si110–O106": 1.66, "O106–H107": 2.72, "Si110–H111": 4.21}, "bonded_neighbours_Å": {"O106": "Si71 1.60, Si110 1.66", "H107": "H111 0.74", "Si110": "H112 1.48, O106 1.66, N115 1.70, N130 1.70", "H111": "H107 0.74"}, "bader_charges_e": {"O106": -1.69, "H107": 0.02, "Si110": 3.15, "H111": -0.02}, "gap_eV": {"r²SCAN+rVV10": 3.85, "HSE06-D3(BJ)": 4.72}, "dipole_e_Å": 0.04}, {"state": "the surface after the step", "is": "a minimum", "lengths_Å": {"Si110–O106": 1.66}, "bonded_neighbours_Å": {"O106": "Si71 1.60, Si110 1.66", "Si110": "H112 1.48, O106 1.66, N115 1.70, N130 1.70"}, "bader_charges_e": {"O106": -1.69, "Si110": 3.16}, "gap_eV": {"r²SCAN+rVV10": 3.84, "HSE06-D3(BJ)": 4.71}, "band_edges_from_the_vacuum_eV": {"r²SCAN+rVV10": {"highest_filled": -5.01, "lowest_empty": -1.17}, "HSE06-D3(BJ)": {"highest_filled": -5.67, "lowest_empty": -0.97}}, "dipole_e_Å": 0.04}]}], "rates": {"about": "Rates are by transition-state theory, from each named method's energies on r²SCAN+rVV10's structures, with a value for each temperature. The spread is the range of the methods' logarithms. rev-vdW-DF2 and optB88-vdW are close kin, so their agreement shows little. Gases are ideal, with their translation, rigid rotation, symmetry number and spin. Calculated vibrations are r²SCAN+rVV10's harmonic ones, of the whole molecule and of the surface's light atoms that it engages. A small imaginary one counts as real, and any under 50 cm⁻¹ is raised to that. Estimated vibrations come from a rule of ours, which turns a gas's rigid motions into soft vibrations and is fitted to calculated ones, so their prefactors are only typical ones. On 919 calculated states, most of them outside that fit, it misses the free energy's thermal part by 12% on average (about 13-fold in a rate at 280 °C), and by far more with bulky ligands, so it's shifted to match a like calculated state where there is one. Every site is taken to cover 0.2 nm², to match the calculated one, to ignore its neighbours and to trap each molecule that strikes it while it's empty. Desorption follows from that by detailed balance. “At once” marks a constant over kT/h, about 10¹³ s⁻¹, where this theory fails and no spread is given. A reaction's rate is how fast an unreacted site is converted for good, if that were its only reaction. A product can fall back until its by-product leaves, or until a further step uses it up, which is assumed to take a second. Only the time that a site spends unreacted is counted, so a rate can exceed that step's. The rate includes the wait for a molecule, so it can't exceed the collisions, and methods that all reach that limit may still differ on the barrier. Tunnelling, other conformers and a weakly bound molecule's free gliding are left out, so the spread isn't the whole error. These are single steps on an ideal face, and not rates of growth.", "celsius": [150, 250, 350, 450], "gas_pressure_Pa": 10, "log10_collisions_with_a_site_per_second": [4.3, 4.2, 4.2, 4.2], "the_whole_molecule": {"vibrations": "calculated", "entropy_of_adsorption_J_per_mol_K_at_250_C_and_1_bar": -220, "desorption": {"log10_prefactor_per_second_at_250_C": 19.5, "arrhenius_activation_energy_eV_at_250_C": {"r²SCAN+rVV10": 0.93, "rev-vdW-DF2": 0.86, "optB88-vdW": 1.19, "HSE06-D3(BJ)": 0.99, "ωB97M-V": 0.96}, "log10_rate_constant_per_second": {"r²SCAN+rVV10": [8.4, 10.5, 12.0, 13.0], "rev-vdW-DF2": [9.3, 11.3, 12.6, "at once"], "optB88-vdW": [5.3, 8.0, 9.9, 11.2], "HSE06-D3(BJ)": [7.7, 9.9, 11.5, 12.5], "ωB97M-V": [8.0, 10.3, 11.7, 12.8], "spread": [4.0, 3.3, 2.7, null]}}, "log10_share_of_sites_taken_if_it_did_not_react": {"r²SCAN+rVV10": [-4.1, -6.3, -7.8, -8.8], "rev-vdW-DF2": [-5.0, -7.0, -8.4, -9.3], "optB88-vdW": [-1.1, -3.8, -5.7, -7.0], "HSE06-D3(BJ)": [-3.4, -5.7, -7.3, -8.4], "ωB97M-V": [-3.8, -6.0, -7.5, -8.6], "spread": [3.9, 3.2, 2.7, 2.3]}}, "reactions": [{"equation": "O–H* + SiH₂(NEt₂)₂ → O–SiH₂(NEt₂)* + HNEt₂", "vibrations": "calculated", "over_its_transition_state_from_the_bound_molecule": {"log10_prefactor_per_second_at_250_C": 12.0, "arrhenius_activation_energy_eV_at_250_C": {"r²SCAN+rVV10": 0.48, "rev-vdW-DF2": 0.45, "optB88-vdW": 0.45, "HSE06-D3(BJ)": 0.51, "ωB97M-V": 0.46}, "log10_rate_constant_per_second": {"r²SCAN+rVV10": [6.3, 7.4, 8.1, 8.7], "rev-vdW-DF2": [6.7, 7.7, 8.4, 8.9], "optB88-vdW": [6.6, 7.7, 8.4, 8.9], "HSE06-D3(BJ)": [6.0, 7.2, 7.9, 8.5], "ωB97M-V": [6.6, 7.6, 8.3, 8.9], "spread": [0.7, 0.5, 0.5, 0.4]}}, "log10_reverse_rate_constant_per_second": {"r²SCAN+rVV10": [5.4, 6.9, 7.9, 8.7], "rev-vdW-DF2": [7.1, 8.3, 9.0, 9.6], "optB88-vdW": [6.7, 7.9, 8.8, 9.4], "HSE06-D3(BJ)": [5.4, 6.9, 7.9, 8.6], "ωB97M-V": [5.3, 6.8, 7.8, 8.6], "spread": [1.8, 1.5, 1.2, 1.0]}, "desorption_of_its_by_product": "at once", "log10_chance_that_a_colliding_molecule_reacts_before_it_leaves": {"r²SCAN+rVV10": [-2.1, -3.2, -3.9, -4.3], "rev-vdW-DF2": [-2.6, -3.5, -4.2, -4.6], "optB88-vdW": [0.0, -0.5, -1.5, -2.3], "HSE06-D3(BJ)": [-1.7, -2.8, -3.5, -4.0], "ωB97M-V": [-1.5, -2.6, -3.4, -3.9], "spread": [2.6, 3.0, 2.7, 2.3]}, "log10_rate_per_site_per_second_if_it_were_the_only_reaction": {"r²SCAN+rVV10": [2.2, 1.1, 0.4, -0.2], "rev-vdW-DF2": [1.7, 0.7, 0.0, -0.4], "optB88-vdW": [4.3, 3.7, 2.7, 1.9], "HSE06-D3(BJ)": [2.6, 1.5, 0.7, 0.1], "ωB97M-V": [2.8, 1.6, 0.8, 0.2], "spread": [2.6, 3.0, 2.7, 2.3]}}, {"equation": "O–H* + SiH₂(NEt₂)₂ → O–SiH(NEt₂)₂* + H₂", "vibrations": "calculated and estimated", "over_its_transition_state_from_the_bound_molecule": {"log10_prefactor_per_second_at_250_C": 12.0, "log10_rate_constant_per_second": {"r²SCAN+rVV10": [-5.7, -2.3, 0.0, 1.6], "rev-vdW-DF2": [-5.9, -2.4, -0.1, 1.6], "optB88-vdW": [-5.9, -2.5, -0.2, 1.5], "HSE06-D3(BJ)": [-6.1, -2.7, -0.3, 1.4], "ωB97M-V": [-6.7, -3.1, -0.7, 1.1], "spread": [1.0, 0.8, 0.7, 0.5]}}, "log10_rate_per_site_per_second_if_it_were_the_only_reaction": {"r²SCAN+rVV10": [-9.8, -8.6, -7.8, -7.2], "rev-vdW-DF2": [-10.9, -9.5, -8.5, -7.8], "optB88-vdW": [-7.0, -6.3, -5.8, -5.5], "HSE06-D3(BJ)": [-9.5, -8.3, -7.6, -7.0], "ωB97M-V": [-10.4, -9.1, -8.2, -7.5], "spread": [3.9, 3.2, 2.7, 2.3]}}]}, "run_times": ["placing of the adsorbate's starts, by geometry alone: 6 s on 4 vCPUs (Intel Xeon).", "relaxations with a learned potential, and not DFT, 2 runs (142 atoms): 4 to 73 s each on one shared H100.", "anneals by molecular dynamics, and relaxations with a learned potential, and not DFT, 3 runs (126 to 142 atoms): 41 to 90 s each on one shared H100.", "search for poses with the learned potential PET-MAD-S 1.6.0 and D3 (142 atoms): 1,973 s on 16 vCPUs (AMD EPYC).", "r²SCAN+rVV10 relaxation, with the learned potential PET-MAD choosing the steps, 13 runs (109 to 142 atoms): 38 to 427 s each on 16 vCPUs (AMD EPYC, Intel Xeon).", "r²SCAN+rVV10 single point, with a search for lower electronic states, 14 runs (109 to 142 atoms): 52 to 171 s each on 16 vCPUs (AMD EPYC, Intel Xeon).", "r²SCAN+rVV10 relaxation of a molecule in the DFT code, with the learned potential PET-MAD choosing the steps (33 atoms): 41 s on 16 vCPUs (AMD EPYC).", "r²SCAN+rVV10 single point of a molecule in the DFT code, with a search for lower electronic states (33 atoms): 32 s on 16 vCPUs (AMD EPYC).", "search for the step's paths with the learned potential PET-MAD and D3(BJ), 2 runs (142 atoms): 3,152 to 3,876 s each on 16 vCPUs (AMD EPYC).", "first guesses at the step's saddles with the learned potential PET-MAD and D3(BJ), 2 runs (142 atoms): 462 to 813 s each on 16 vCPUs (AMD EPYC).", "searches for saddles and their ends with a learned potential, and not DFT, 6 runs (142 atoms): 45 to 134 s each on one shared H100.", "turning groups about their bonds, with no energies, 2 runs: 3 to 4 s each on 4 vCPUs (Intel Xeon).", "checks of the proposed structures with the learned potential PET-MAD and D3(BJ), 2 runs (142 atoms): 308 to 394 s each on 8 vCPUs (Intel Xeon).", "r²SCAN+rVV10 search for saddles and their ends in the DFT code, with the learned potential PET-MAD choosing the steps, 2 runs (142 atoms): 1,128 to 1,488 s each on 32 vCPUs (AMD EPYC, Intel Xeon).", "r²SCAN+rVV10 search for saddles and their ends in the DFT code, with the learned potential PET-MAD choosing the steps (142 atoms): 697 s on 16 vCPUs (AMD EPYC).", "r²SCAN+rVV10 relaxation of a molecule in the DFT code, with the learned potential PET-MAD choosing the steps, 2 runs (2 to 16 atoms): 14 to 29 s each on 8 vCPUs (AMD EPYC).", "r²SCAN+rVV10 single point of a molecule in the DFT code, with a search for lower electronic states, 2 runs (2 to 16 atoms): 16 to 73 s each on 8 vCPUs (AMD EPYC, Intel Xeon).", "rev-vdW-DF2 single point of a molecule in the DFT code, with a search for lower electronic states (33 atoms): 23 s on 16 vCPUs (AMD EPYC).", "optB88-vdW single point of a molecule in the DFT code, with a search for lower electronic states (33 atoms): 20 s on 16 vCPUs (AMD EPYC).", "HSE06-D3(BJ) single point of a molecule in the DFT code, with a search for lower electronic states (33 atoms): 12 s on one H200.", "ωB97M-V single point of a molecule in the DFT code, with a search for lower electronic states (33 atoms): 21 s on one H200.", "rev-vdW-DF2 single point of a molecule in the DFT code, with a search for lower electronic states, 2 runs (2 to 16 atoms): 9 to 33 s each on 8 vCPUs (AMD EPYC, Intel Xeon).", "optB88-vdW single point of a molecule in the DFT code, with a search for lower electronic states, 2 runs (2 to 16 atoms): 10 to 34 s each on 8 vCPUs (AMD EPYC, Intel Xeon).", "HSE06-D3(BJ) single point of a molecule in the DFT code, with a search for lower electronic states, 2 runs (2 to 16 atoms): 11 to 49 s each on 8 vCPUs (AMD EPYC, Intel Xeon).", "ωB97M-V single point of a molecule in the DFT code, with a search for lower electronic states, 2 runs (2 to 16 atoms): 26 to 120 s each on 8 vCPUs (AMD EPYC, Intel Xeon).", "rev-vdW-DF2 single point, with a search for lower electronic states, 2 runs (109 to 142 atoms): 49 to 51 s each on 16 vCPUs (AMD EPYC).", "optB88-vdW single point, with a search for lower electronic states, 2 runs (109 to 142 atoms): 37 to 200 s each on 16 vCPUs (AMD EPYC, Intel Xeon).", "HSE06-D3(BJ) single point, with a search for lower electronic states (109 atoms): 16 s on one H200.", "ωB97M-V single point, with a search for lower electronic states (109 atoms): 30 s on one H200.", "rev-vdW-DF2 single points on 4 structures in the DFT code, with a search for lower electronic states, 2 runs (142 atoms): 193 to 227 s each on 16 vCPUs (AMD EPYC).", "optB88-vdW single points on 4 structures in the DFT code, with a search for lower electronic states, 2 runs (142 atoms): 373 to 574 s each on 16 vCPUs (Intel Xeon).", "HSE06-D3(BJ) single points on 4 structures in the DFT code, with a search for lower electronic states, 2 runs (142 atoms): 2,113 to 3,656 s each on 16 vCPUs (Intel Xeon).", "ωB97M-V single points on 4 structures in the DFT code, with a search for lower electronic states, 2 runs (142 atoms): 3,224 to 5,775 s each on 16 vCPUs (AMD EPYC, Intel Xeon).", "r²SCAN+rVV10 force constants by finite differences in the DFT code, 14 runs (33 to 142 atoms): 84 to 3,305 s each on 16 vCPUs (AMD EPYC, Intel Xeon).", "HSE06-D3(BJ) single point, with a search for lower electronic states (142 atoms): 187 s on 16 vCPUs (AMD EPYC).", "ωB97M-V single point, with a search for lower electronic states (142 atoms): 1,724 s on 16 vCPUs (Intel Xeon).", "r²SCAN+rVV10 force constants by finite differences in the DFT code (16 atoms): 469 s on 8 vCPUs (AMD EPYC)."]}